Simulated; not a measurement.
{"formula": "ZrNbPd", "space_group": "P4/nmm", "property": "electric field gradients and quadrupole couplings", "method": {"name": "r²SCAN", "program": "our DFT code", "known_error": "In our tests on 74 crystals, 83 quadrupole couplings of various elements lay typically 10% from the measured ones, and within 25% four times in five, though small ones can be far off."}, "notes": ["The gradients are for atoms at rest. Vzz is the tensor's principal value of largest size. A coupling is the size of eQVzz/h, for the isotope's tabulated quadrupole moment Q (Stone, IAEA, INDC(NDS)-0833, 2021).", "The gradient at Pd is what is left of large parts that cancel. In our repeats of gradients over 0.3 × 10²¹ V/m² that passed our other checks, our DFT code's and VASP's sizes differed by over a quarter at 3 of 36 sites of Pd and 12 of 55 of Pt."], "caution": "Some of these results are doubtful; see the notes after them.", "values": {"sites": {"Zr": {"Vzz_1e21_V_per_m2": -2.21, "asymmetry": 0.0, "isotope": "91Zr", "quadrupole_coupling_size_MHz": 9.42, "highest_NQR_line_MHz": 2.83}, "Nb": {"Vzz_1e21_V_per_m2": 6.78, "asymmetry": 0.0, "Vzz_axis": "along c", "isotope": "93Nb", "quadrupole_coupling_size_MHz": 52.5, "highest_NQR_line_MHz": 8.74}, "Pd": {"Vzz_1e21_V_per_m2": -8.1, "asymmetry": 0.0, "isotope": "105Pd", "quadrupole_coupling_size_MHz": 129, "highest_NQR_line_MHz": 38.8}}}, "structure": {"origin_choice": 2, "cell": {"a": 3.433, "c": 9.386}, "sites": [["Zr", "2c", 0.25, 0.25, 0.2292], ["Nb", "2c", 0.25, 0.25, 0.5721], ["Pd", "2c", 0.25, 0.25, 0.914]], "relaxed_in": "r²SCAN", "starting_structure": "a calculated one from the Alexandria database"}, "ground_state": {"method": "r²SCAN", "program": "our DFT code", "energy_above_hull_meV_per_atom": 36, "magnetic_order": "none"}, "notes_on_the_results": {"notes": ["By Löwdin's projections, Nb's d orbitals hold 4.40 electrons, and dxy + dx²−y² − (dxz + dyz)/2 − dz² is +0.07, with z along the axis of Vzz. These counts move charge from anions to cations, so they compare only between sites with like neighbours, and to about 0.03 electron. A positive imbalance makes Vzz more positive, but uneven p orbitals, which aren't counted, often outweigh it.", "At Zr and Pd, a coarser mesh of k-points may change the gradient by up to a quarter, or by 0.04 × 10²¹ V/m² where it is small."]}, "run_times": {"this_property": ["Our DFT code, r²SCAN single point with electric field gradients (6 atoms, 3,468 k-points): 11 s on 16 vCPUs (AMD EPYC).", "Our DFT code, r²SCAN single point with electric field gradients (6 atoms, 1,690 k-points): 17 s on 4 vCPUs (AMD EPYC).", "Our DFT code, r²SCAN single point (6 atoms, 784 k-points): 16 s on 4 vCPUs (AMD EPYC).", "Together these used 5.1 vCPU-minutes."]}}